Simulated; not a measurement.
{"formula": "IrPdZnGa", "space_group": "F-43m", "property": "Mössbauer parameters", "of": {"nucleus": "193Ir"}, "method": {"name": "r²SCAN", "program": "dft", "known_error": "In our tests its isomer shifts missed 7 measured ones by 0.12 mm/s on average, of a range of 2.5, but none was in an alloy."}, "notes": ["The parameters are for atoms at rest. They are calculated with harder PAW data than usual. Velocities are for the γ ray of 73 keV.", "The isomer shift is against Ir metal, from the density at the nucleus by a straight line that is fitted to the measured shifts of 7 sites. So few sites make the known error itself unsure, and five of them are complex ions, which we calculated in salts of our own choice.", "The values leave out spin–orbit coupling."], "structure": {"cell": {"a": 6.055}, "sites": [["Ir", "4a", 0, 0, 0], ["Pd", "4b", 0.5, 0.5, 0.5], ["Zn", "4c", 0.25, 0.25, 0.25], ["Ga", "4d", 0.75, 0.75, 0.75]], "relaxed_in": "r²SCAN", "starting_structure": "a calculated one from the Alexandria database"}, "values": {"sites": {"Ir": {"isomer_shift_mm_per_s": -0.88, "quadrupole_splitting_mm_per_s": 0}}}, "ground_state": {"method": "r²SCAN", "program": "dft", "energy_above_hull_meV_per_atom": 42, "magnetic_order": "none"}, "notes_on_the_results": {"notes": ["By Löwdin's projections, Ir's d orbitals hold 8.37 electrons. These counts move charge from anions to cations, so they compare only between sites with like neighbours, and to about 0.03 electron."]}, "run_times": {"this_property": ["r²SCAN single point with electric field gradients, 2 runs (4 atoms, 800 eV cutoff): 81 s (19×19×19 k-mesh) and 2.7 min (26×26×26 k-mesh) on 4 vCPUs (Intel Xeon).", "r²SCAN single point (4 atoms, 16×16×16 k-mesh): 28 s on 4 vCPUs (Intel Xeon).", "Together these used 18 vCPU-minutes."]}}